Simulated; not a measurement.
{"formula": "Sr2Ni16Al", "space_group": "R3m", "property": "Bader charges", "method": {"name": "r²SCAN, with Bader's analysis of the density", "program": "our DFT code", "known_error": "In our tests on over 100 crystals, our DFT code's and VASP's mean charges of an element differed by 0.01 e in the median, and by about 0.3 e at most, in perchlorates, where our DFT code's match a calculation with all the electrons."}, "notes": ["Sites are numbered by element in the order of the structure's list, and are given only where an element's atoms differ by 0.05 e or more.", "A Bader charge is not an oxidation state: in a salt it's usually smaller, and in an alloy it also counts how the atoms share the space.", "Our own script averages the atoms' charges, and gives any maximum of the density on a bond between two like atoms of a non-metal or metalloid to those atoms.", "Electrons between the atoms, as in an electride, count as an atom's unless the density has a maximum there.", "The remaining notes are on the crystal's structure and ground state.", "r²SCAN can give a metal moments that are too large, or that the real one lacks, and can choose the wrong order."], "structure": {"cell": {"a": 8.384, "c": 12.117}, "sites": [["Sr", "3a", 0, 0, 0], ["Sr", "3a", 0, 0, 0.3052], ["Ni", "3a", 0, 0, 0.5522], ["Ni", "9b", 0.1614, 0.8386, 0.8261], ["Ni", "9b", 0.1672, 0.8328, 0.4833], ["Ni", "9b", 0.1714, 0.8286, 0.1391], ["Ni", "18c", -0.0004, 0.2859, 0.649], ["Al", "3a", 0, 0, 0.7426]], "relaxed_in": "r²SCAN", "starting_structure": "a calculated one from the Alexandria database"}, "values": {"mean_charges_e": {"Sr": 1.3, "Ni": -0.28, "Al": 1.92}, "charges_of_unlike_sites_e": {"Ni1": -0.34, "Ni2": -0.39, "Ni3": -0.36, "Ni4": -0.24, "Ni5": -0.21}, "mean_basin_volumes_Å3": {"Sr": 15.9, "Ni": 13.0, "Al": 6.0}}, "ground_state": {"method": "r²SCAN", "program": "our DFT code", "energy_above_hull_meV_per_atom": 52, "magnetic_order": "ferromagnetic"}, "run_times": {"this_property": ["Our DFT code, r²SCAN single point with Bader charges (19 atoms, 400 k-points, spin-polarised): 3.7 min on 16 vCPUs (Intel Xeon)."]}}